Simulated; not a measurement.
{"formula": "CsNaTiO3", "space_group": "Cmcm", "property": "point defect", "of": {"defect": "F on O's site", "site": ["O", "8e", 0.2885, 0, 0]}, "method": {"name": "r²SCAN supercell at one k-point, searched from several starting structures in PBEsol, corrected for its size, and set against HSE06's band edges", "program": "VASP 6.6.1, with our DFT code for the band edges and the permittivity, and pydefect 0.10.1 for the correction"}, "notes": ["Charges from +1 to −1 were calculated, in a supercell of 72 atoms whose images lie 11.2 Å apart. There, at one mean-value k-point, away from Γ, VASP relaxed eleven defect structures with PBEsol, and then, with r²SCAN, the best at each charge that the defect held. A relaxation stops, often at its first step in the second functional, once it is predicted to gain under 4 meV more in the first or 8 meV in the second, and that gain is counted. One that runs out of steps may have up to 50 meV left. The size correction (after Kumagai and Oba) uses a static permittivity of 7.4 to 16.1 by axis. Of two sites it is on the one that is lowest at a charge of +1, by 0.19 eV in PBEsol. Its other charges were started only there, and on another site its levels may differ.", "The remaining notes are on the crystal's structure and ground state.", "In a wide-gap oxide of Ti, V, Nb, Ta, Mo or W, the gap in r²SCAN is typically 0 to 15% below the measured edge of absorption, by our tests."], "caution": "Some of these results are doubtful; see the notes after them.", "values": {"host_band_gap_eV": 5.16, "stable_charges": [1, 0], "transition_levels": [{"charges": "+1/0", "above_valence_band_eV": 4.23, "below_conduction_band_eV": 0.93}], "formation_energy_with_fermi_level_at_valence_band_top_eV": {"+1": -3.12, "0": 1.12, "-1": 7.09}, "formation_energy_with_fermi_level_in_mid_gap_eV": -0.53, "growth_for_these_energies": {"favours_the_defect": "most", "chemical_potentials_from_elements_at_0_K_eV": {"F": -5.75, "O": -5.05}, "in_equilibrium_with": ["elemental Cs", "solid Cs₂TiO₃ (structure by analogy)", "solid NaF from the Materials Project", "solid Na₆Ti₇O₁₄ (structure by analogy)"]}, "unpaired_electrons": {"+1": 0, "0": 1}, "capture_of_a_carrier": {"charge_before": 0, "captures": "hole", "zero_phonon_line_eV": 4.23, "relaxation_energy_eV": 0.59, "mean_phonon_energy_meV": 74, "huang_rhys_factor": 8.0, "classical_barrier_to_nonradiative_capture_eV": 5.63, "emission_peak_if_radiative_eV": 3.64, "emission_width_at_300_K_eV": 0.52}}, "structure": {"cell": {"a": 6.007, "b": 11.207, "c": 5.627}, "sites": [["Cs", "4c", 0, 0.2317, 0.25], ["Na", "4c", 0, 0.9265, 0.25], ["Ti", "4c", 0, 0.5484, 0.25], ["O", "4c", 0, 0.7045, 0.25], ["O", "8e", 0.2885, 0, 0]], "relaxed_in": "r²SCAN", "starting_structure": "a calculated one from the Materials Project"}, "ground_state": {"method": "r²SCAN", "program": "our DFT code", "energy_above_hull_meV_per_atom": 0, "magnetic_order": "none"}, "notes_on_the_results": {"notes": ["Aligned by the mean electrostatic potential, HSE06's valence-band top lies 0.71 eV below r²SCAN's, and its conduction-band bottom 0.53 eV above r²SCAN's, whose gap is 3.92 eV with the supercell's settings. Unless it is said below, a deep level stays put while those edges move, so its depth changes by that edge's shift.", "At a charge of +1, it has 2 Ti at 2.20 Å, 2 Na at 2.38 Å and 1 O at 2.54 Å, where O had 2 Ti at 1.97 Å, 2 Na at 2.38 Å and 1 O at 2.54 Å. At a charge of 0, with one unpaired electron and 67% of the atoms' spin on two Ti, it has 2 Ti at 2.23 Å, 2 Na at 2.33 Å and 1 O at 2.56 Å, where O had 2 Ti at 1.97 Å, 2 Na at 2.38 Å and 1 O at 2.54 Å.", "At a charge of 0 the defect can capture a hole from the valence-band top, which frees 4.23 eV. The atoms then move, by 2.0 amu^½ Å in mass-weighted distance, and give 0.59 eV to phonons, so the emission peaks at 3.64 eV. Of that relaxation, 0.30 eV is the correction for the cell's size, mostly for the ions' polarisation beyond it. The motion and its forces are only those within the cell. By the forces that set off that motion, the phonons' mean energy is 74 meV, and so the Huang–Rhys factor is 8.0. That makes the band 0.49 eV wide at half its height in the cold, and 0.52 eV at 300 K. The two states' parabolas cross 5.6 eV up, which is the classical barrier to capture without light. Any error in HSE06's gap passes into these energies. Stiff modes rule the phonons' mean energy, so the Huang–Rhys factor is a lower bound. The hole is taken from its band's edge, though by this method it first traps itself in this crystal, by 0.64 eV, which would lower the zero-phonon line by as much. In our tests in GaN, this method's emission peaks were 0.15 to 0.9 eV too low.", "At a charge of −1 the extra electrons spread widely from each of the search's usual starting structures that settled in PBEsol, whose conduction band lies too low. So four distorted starting structures were relaxed again at a k-point where that band lies 0.17 eV higher. None gave a settled structure with those electrons localised in the gap. A DX centre isn't ruled out.", "F₂ and O₂ are taken as no richer than at 1000 K and 1 bar, and all else is at 0 K. With the Fermi level less than 3.12 eV above the valence-band top its energy is below zero, so it would form until it had pushed the Fermi level back.", "At a charge of −1, where it isn't stable, the last carriers may be the band's own, which only so small a cell holds near the defect. Only the nearest neighbours are listed, so longer bonds may be left out. In such a compound of Ti, HSE06's gap may be too wide as well as too narrow, and the levels' depths err with it. The edges' error also passes into the formation energies of charged states, and of those with a shallow or localised carrier."], "on_the_method": {"known_error": "Twenty donors' levels were 0.15 eV from measured ones on average, but the seven deeper than 0.1 eV were 0.4 off and the worst 1.4; formation energies were 0.5 eV off for Schottky and Frenkel pairs, nearly all in halides, and a like calculation of neutral oxygen vacancies was 0.8 eV off."}}, "run_times": {"this_property": ["Our DFT code, r²SCAN single point (12 atoms, 48 k-points): 11 s on 4 vCPUs (Intel Xeon).", "Our DFT code, HSE06 single point with band energies, 2 runs (12 atoms, 36 k-points, bands at 1 k-point): 20 s each on 16 vCPUs (AMD EPYC).", "Our DFT code, r²SCAN single point with band energies (12 atoms, 90 k-points, bands at 4 k-points): 15 s on 4 vCPUs (Intel Xeon).", "Our DFT code, r²SCAN DFPT Γ-point phonons, permittivity and Born charges with their ground state (12 atoms, 48 k-points, further k-points of its own for the field's response): 19 s on 16 vCPUs (AMD EPYC).", "pydefect, finite-size charge corrections, 13 runs: 1 to 2 s each on 4 vCPUs, summing to 25 s.", "Its runs, timed or not, include those on the perfect crystal, and any on an element, but not those behind its hull of competing phases."]}}